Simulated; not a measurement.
{"stack_from_the_bottom_up": "Cu(111) | PdAl(001)", "subject": "The electrical resistance and the adhesion of a clean, sharp join of two conductors, as at the floor of a via in a chip's wiring.", "series": ["Sharp joins with Cu(111) (what changes is the other conductor, and with it the match of the lattices)", "Sharp joins with PdAl(001) (what changes is the other conductor, and with it the match of the lattices)"], "method": {"structure": "Plane-wave PAW r²SCAN in our DFT code, at 0 K, with a smooth cutoff centred on 450 eV and no spin–orbit coupling. The slab has 149 atoms and 94 Å², with vacuum beyond it and a dipole correction. Its crystals share one plane lattice, at which each bulk was relaxed along the normal. Each lead's outer planes keep that bulk's spacing, and the upper ones move as one block. The rest was relaxed with 10 k-points in the plane and 0.2 eV of Gaussian smearing, without spin.", "search": "The learned potentials PET-MAD-XS and PET-MAD proposed forms, in 360 relaxations and short anneals. Those varied each crystal's translation and twin, and the number of each lead's atoms at its face (by whole formula units), which come from or go to its bulk. 2 of 2 independent searches ended within 0.01 J/m² of PET-MAD's lowest. r²SCAN relaxed 6 forms, and the lowest that kept both leads' crystals whole is given. The faces, their terminations and orientation, and the repeat were chosen, and not searched. The interfaces were kept sharp, so mixing and reaction weren't tried.", "resistance": "Landauer transmission at zero bias between two semi-infinite perfect crystals, from plane-wave PAW DFT in our DFT code, in r²SCAN, PBEsol and LAK (the meta-GGA of Lebeda, Aschebrock and Kümmel), all on one structure. The junction's potential comes from a slab of 330 atoms, with about 15 Å or more of each crystal, k-points that span 38 Å or more, a Gaussian smearing of 0.1 eV and no search for lower electronic states. Each crystal's potential comes from a bulk run of its own. The plane waves fade out smoothly around 450 eV in r²SCAN, 360 eV in PBEsol and 570 eV in LAK. The conductance per area, G, is averaged over the electrons' energies at 300 K, with the atoms at rest, and is summed over 58 inequivalent k-points in r²SCAN, on a fixed mesh of 14×8. With G₁ and G₂ the perfect crystals' ballistic conductances, the specific resistance is 1/G − (1/G₁ + 1/G₂)/2, a formula that takes the arriving electrons' directions to be randomised. 1 fΩ m² is 10⁻¹⁵ Ω m².", "adhesion": "The work of adhesion parts two materials. A bare lead is left with a perfect, pure face, for which any atoms come from or go to its bulk. Each half keeps the stack's plane lattice, and was shaken and relaxed by r²SCAN, with no search for reconstructions. The energies are single points with 20 k-points and 0.15 eV of smearing, extrapolated to none, each with a search for lower electronic states, which tries other magnetic orders in r²SCAN only. PBEsol and RPBE use r²SCAN's structures, scaled evenly to their own mean volume of the two leads."}, "checks_and_errors": {"resistance": "This method missed its lab check. On sharp joins of 27 pairs of elemental metals, the main method differed from the resistances measured in cold, mostly sputtered multilayers by a factor of 1.8 on average, with 16 too high, and several off by over threefold. A magnet counted by a quarter of the sum of its two spins' resistances. Without the 4 pairs that mix most in those samples the mean factor was 1.6. Where two pairs' measurements differ by over 75%, it ordered them rightly 83% of the time. Through a layer of h-BN it was many orders of magnitude under the one measurement, whose transferred sheet may not have been in clean contact. We found no usable measurement for a conducting liner, a residue or a compound's join. As a second code, SIESTA with TBtrans repeated 88 of our smaller junctions in PBEsol, on the same structures and by the same formula. Of those, 53 had a liner or residue, and 81 were drawn at random. It gave no result on 2 more. It hadn't finished 2 more. Our DFT code's whole resistance differed from SIESTA's by a median 1.9%, and by at most 17%.", "adhesion": "Works of adhesion missed our lab check, on 12 similar pairs, nearly all with Cu. Clean cells at 0 K differed from the measurements, most of which were made hot, by 99% of their size on average (10 too high).", "our_tests_of_these_stacks": "In 12 stacks, longer leads with refined k-points moved the resistance by under 4%, but by 9% through graphene. In eight, denser k-points moved the work by under 1%. Relaxing 4 Å more of each lead moved the work by up to 3%, and the resistance by up to 4% in six joins and by 5, 9 and 21% through three crystalline films. In 12 joins drawn at random, a search of twice the effort from another seed found a form over 0.01 J/m² lower once, by 0.02 J/m². Another orientation can change both values far more. ", "limits": "A real join is often rough, mixed or contaminated. A small repeat has no widely spaced misfit dislocations, and fixes the crystals' orientation and strain."}, "layers_in_r²SCAN": {"lower Cu": {"crystal": "fcc", "surface_cells": 17, "principal_strains_in_the_plane_percent": [1.7, -1.4], "strain_along_the_normal_percent": -0.1}, "upper PdAl": {"crystal": "B20", "surface_cells": 4, "principal_strains_in_the_plane_percent": [1.4, -1.7], "strain_along_the_normal_percent": 0.2, "least_angle_between_its_closest_rows_and_those_of_the_crystal_below_deg": 5}, "atoms_added_to_the_lower_and_the_upper_lead's_perfect_face": [0, 0]}, "resistance": {"by_method": {"r²SCAN": {"specific_resistance_fOhm_m2": 2.47, "conductance_per_fOhm_m2": 0.2398, "perfect_crystal's_ballistic_conductance_per_fOhm_m2": {"lower Cu": 1.12, "upper PdAl": 0.401}, "percent_of_channels_reflected": {"lower Cu": 78.5, "upper PdAl": 40.2}, "percent_that_must_reflect_for_want_of_a_channel_at_the_same_wavevector_of_this_cell": {"lower Cu": 64.0, "upper PdAl": 0.0}, "change_in_the_resistance_on_every_other_k_point_percent": 1.7}, "PBEsol": {"specific_resistance_fOhm_m2": 2.56, "conductance_per_fOhm_m2": 0.234, "perfect_crystal's_ballistic_conductance_per_fOhm_m2": {"lower Cu": 1.11, "upper PdAl": 0.394}, "percent_of_channels_reflected": {"lower Cu": 79.0, "upper PdAl": 40.6}, "percent_that_must_reflect_for_want_of_a_channel_at_the_same_wavevector_of_this_cell": {"lower Cu": 65.0, "upper PdAl": 0.0}, "change_in_the_resistance_on_every_other_k_point_percent": 1.8}, "LAK": {"specific_resistance_fOhm_m2": 2.4, "conductance_per_fOhm_m2": 0.2452, "perfect_crystal's_ballistic_conductance_per_fOhm_m2": {"lower Cu": 1.11, "upper PdAl": 0.407}, "percent_of_channels_reflected": {"lower Cu": 78.0, "upper PdAl": 39.8}, "percent_that_must_reflect_for_want_of_a_channel_at_the_same_wavevector_of_this_cell": {"lower Cu": 64.0, "upper PdAl": 0.0}, "change_in_the_resistance_on_every_other_k_point_percent": 2.3}}, "range_across_methods_as_percent_of_their_mean": 6.2, "what_it_adds_to_a_via_of_10_by_10_nm_in_r²SCAN_ohm": 24.7, "specific_resistance_if_the_join_scattered_every_electron_at_random_from_r²SCAN's_leads_fOhm_m2": 1.7}, "adhesion": {"lower Cu | upper PdAl": {"work_of_adhesion_J_m2": {"r²SCAN": 2.3, "PBEsol": 2.47, "RPBE": 1.68}, "work_functions_of_the_parted_faces_in_r²SCAN_eV": {"lower half": 4.83, "upper half": 4.37}}}, "bonds_and_charges_in_r²SCAN": {"lower Cu | upper PdAl": {"spacing_of_the_two_first_layers_A": 2.03, "their_ranges_of_heights_A": [0.46, 0.07], "pairs_of_the_two_materials": {"Cu-Al": {"shortest_A": 2.37, "within_3.04_A": {"per_nm2": 20.1, "mean_A": 2.68}}, "Cu-Pd": {"shortest_A": 2.46, "within_3.25_A": {"per_nm2": 24.4, "mean_A": 2.8}}}, "atoms_at_the_interface": {"lower Cu": {"Cu": {"atoms": 17, "mean_bader_charge_e": -0.11}}, "upper PdAl": {"Pd": {"atoms": 4, "mean_bader_charge_e": -1.72}, "Al": {"atoms": 4, "mean_bader_charge_e": 1.86}}}}, "the leads' deeper relaxed planes": {"lower Cu": {"Cu": {"atoms": 34, "mean_bader_charge_e": 0.0}}, "upper PdAl": {"Pd": {"atoms": 12, "mean_bader_charge_e": -1.86}, "Al": {"atoms": 12, "mean_bader_charge_e": 1.93}}}, "net_bader_charge_e_per_nm2": {"lower Cu": -1.8, "upper PdAl": 1.8}}, "structure": {"about": "The relaxed slab. Its first 34 atoms and its next 24 are perfect crystal, which the lower and the upper lead continue.", "cell_A": [[6.7851, 0.0, 0.0], [-0.2389, 13.9155, 0.0], [0.0, 0.0, 32.0]], "atoms_A": [["Cu", 2.837, 4.377, 8.562], ["Cu", 2.395, 6.833, 8.562], ["Cu", 1.954, 9.289, 8.562], ["Cu", 1.513, 11.744, 8.562], ["Cu", 1.311, 0.285, 8.562], ["Cu", 0.869, 2.74, 8.562], ["Cu", 0.428, 5.196, 8.562], ["Cu", -0.013, 7.652, 8.562], ["Cu", 6.331, 10.107, 8.562], ["Cu", 5.889, 12.563, 8.562], ["Cu", 5.687, 1.103, 8.562], ["Cu", 5.246, 3.559, 8.562], ["Cu", 4.804, 6.014, 8.562], ["Cu", 4.363, 8.47, 8.562], ["Cu", 3.922, 10.926, 8.562], ["Cu", 3.48, 13.381, 8.562], ["Cu", 3.278, 1.922, 8.562], ["Cu", 1.85, 5.472, 6.5], ["Cu", 1.408, 7.927, 6.5], ["Cu", 0.967, 10.383, 6.5], ["Cu", 0.526, 12.839, 6.5], ["Cu", 0.323, 1.379, 6.5], ["Cu", 6.667, 3.834, 6.5], ["Cu", 6.226, 6.29, 6.5], ["Cu", 5.785, 8.746, 6.5], ["Cu", 5.343, 11.202, 6.5], ["Cu", 4.902, 13.657, 6.5], ["Cu", 4.7, 2.197, 6.5], ["Cu", 4.258, 4.653, 6.5], ["Cu", 3.817, 7.109, 6.5], ["Cu", 3.376, 9.564, 6.5], ["Cu", 2.935, 12.02, 6.5], ["Cu", 2.732, 0.56, 6.5], ["Cu", 2.291, 3.016, 6.5], ["Al", 2.857, 12.293, 22.409], ["Al", 6.309, 8.814, 22.409], ["Al", 2.976, 5.336, 22.409], ["Al", 6.428, 1.857, 22.409], ["Pd", 3.902, 9.907, 22.437], ["Pd", 0.569, 6.429, 22.437], ["Pd", 4.022, 2.95, 22.437], ["Pd", 0.45, 13.386, 22.437], ["Pd", 6.272, 10.93, 23.872], ["Pd", 2.939, 7.451, 23.872], ["Pd", 6.391, 3.972, 23.872], ["Pd", 3.058, 0.494, 23.872], ["Al", 5.171, 13.37, 23.914], ["Al", 1.838, 9.891, 23.914], ["Al", 5.291, 6.412, 23.914], ["Al", 1.958, 2.933, 23.914], ["Al", 4.602, 9.246, 24.846], ["Al", 1.269, 5.767, 24.846], ["Al", 4.721, 2.288, 24.846], ["Al", 1.149, 12.725, 24.846], ["Pd", 3.556, 11.632, 24.873], ["Pd", 0.223, 8.153, 24.873], ["Pd", 3.676, 4.674, 24.873], ["Pd", 0.343, 1.195, 24.873], ["Cu", 5.889, 1.122, 14.693], ["Cu", 5.462, 3.49, 14.739], ["Cu", 4.966, 5.999, 14.622], ["Cu", 4.377, 8.555, 14.725], ["Cu", 3.907, 10.974, 14.944], ["Cu", 3.504, 13.346, 14.627], ["Cu", 3.515, 1.912, 14.735], ["Cu", 3.075, 4.349, 14.96], ["Cu", 2.531, 6.779, 14.818], ["Cu", 1.984, 9.338, 14.648], ["Cu", 1.543, 11.788, 14.638], ["Cu", 1.408, 0.246, 14.725], ["Cu", 1.095, 2.658, 14.608], ["Cu", 0.572, 5.226, 14.779], ["Cu", 0.082, 7.694, 15.065], ["Cu", 6.303, 10.132, 14.8], ["Cu", 5.962, 12.642, 14.694], ["Cu", 4.845, 2.202, 12.648], ["Cu", 4.387, 4.635, 12.693], ["Cu", 3.922, 7.118, 12.688], ["Cu", 3.461, 9.581, 12.672], ["Cu", 3.01, 11.999, 12.647], ["Cu", 2.824, 0.575, 12.654], ["Cu", 2.472, 3.031, 12.662], ["Cu", 2.007, 5.45, 12.743], ["Cu", 1.499, 7.893, 12.734], ["Cu", 1.017, 10.378, 12.652], ["Cu", 0.597, 12.849, 12.623], ["Cu", 0.442, 1.376, 12.62], ["Cu", 0.03, 3.848, 12.682], ["Cu", 6.385, 6.3, 12.684], ["Cu", 5.894, 8.721, 12.75], ["Cu", 5.393, 11.189, 12.722], ["Cu", 4.994, 13.667, 12.641], ["Cu", 3.843, 3.292, 10.601], ["Cu", 3.392, 5.74, 10.634], ["Cu", 2.935, 8.192, 10.629], ["Cu", 2.485, 10.644, 10.603], ["Cu", 2.052, 13.109, 10.603], ["Cu", 1.865, 1.658, 10.599], ["Cu", 1.43, 4.11, 10.626], ["Cu", 0.993, 6.551, 10.631], ["Cu", 0.525, 8.995, 10.637], ["Cu", 0.07, 11.461, 10.613], ["Cu", 6.668, 0.015, 10.585], ["Cu", 6.244, 2.48, 10.601], ["Cu", 5.803, 4.928, 10.624], ["Cu", 5.353, 7.377, 10.631], ["Cu", 4.908, 9.822, 10.637], ["Cu", 4.461, 12.279, 10.617], ["Cu", 4.263, 0.832, 10.604], ["Pd", 4.73, 0.223, 16.765], ["Pd", 1.152, 10.586, 16.795], ["Pd", 4.571, 7.164, 16.807], ["Pd", 1.232, 3.747, 16.814], ["Al", 5.527, 11.641, 16.801], ["Al", 2.19, 8.212, 16.783], ["Al", 5.635, 4.816, 16.75], ["Al", 2.292, 1.306, 16.748], ["Al", 2.832, 12.321, 17.401], ["Al", 6.263, 8.842, 17.493], ["Al", 2.939, 5.389, 17.503], ["Al", 6.402, 1.909, 17.456], ["Pd", 3.882, 9.911, 17.584], ["Pd", 0.557, 6.457, 17.581], ["Pd", 4.023, 2.988, 17.486], ["Pd", 0.452, 13.399, 17.492], ["Pd", 6.255, 10.932, 19.1], ["Pd", 2.916, 7.461, 19.113], ["Pd", 6.352, 3.982, 19.084], ["Pd", 3.027, 0.492, 19.047], ["Al", 5.201, 13.389, 19.092], ["Al", 1.864, 9.907, 19.14], ["Al", 5.311, 6.43, 19.137], ["Al", 1.987, 2.95, 19.104], ["Al", 4.584, 9.25, 19.996], ["Al", 1.248, 5.762, 19.987], ["Al", 4.692, 2.283, 19.95], ["Al", 1.129, 12.73, 19.957], ["Pd", 3.546, 11.673, 19.991], ["Pd", 0.211, 8.18, 20.012], ["Pd", 3.661, 4.693, 20.0], ["Pd", 0.332, 1.223, 19.985], ["Pd", 4.764, 0.192, 21.465], ["Pd", 1.191, 10.634, 21.484], ["Pd", 4.644, 7.144, 21.491], ["Pd", 1.314, 3.661, 21.476], ["Al", 5.597, 11.662, 21.52], ["Al", 2.265, 8.178, 21.53], ["Al", 5.721, 4.692, 21.52], ["Al", 2.39, 1.214, 21.505]]}, "run_times": ["r²SCAN relaxation of a bulk crystal, in our DFT code (1 atoms): 5 s on 8 vCPUs (AMD EPYC).", "r²SCAN relaxation of a bulk crystal, in our DFT code (8 atoms): 9 s on 16 vCPUs (Intel Xeon).", "r²SCAN relaxation of the bulk crystals on their common plane lattice, in our DFT code (8 atoms): 56 s on 16 vCPUs (AMD EPYC).", "search for the stack's forms with the learned potentials PET-MAD-XS and PET-MAD, 2 runs (149 atoms): 735 to 822 s each on 16 vCPUs (AMD EPYC).", "r²SCAN relaxation of the stack, in our DFT code, 6 runs (146 to 149 atoms): 160 to 194 s each on 32 vCPUs (AMD EPYC).", "r²SCAN single point of a strained bulk crystal, in our DFT code, 2 runs (1 to 8 atoms): 106 to 278 s each on 16 vCPUs (Intel Xeon).", "r²SCAN single point, in our DFT code (149 atoms): 50 s on one H100.", "r²SCAN relaxation of one of the parted halves, in our DFT code, 2 runs (64 to 85 atoms): 92 to 165 s each on 16 vCPUs (AMD EPYC, Intel Xeon).", "r²SCAN single point, in our DFT code, 2 runs (64 to 85 atoms): 271 to 788 s each on 16 vCPUs (AMD EPYC).", "PBEsol relaxation of a bulk crystal, in our DFT code (1 atoms): 5 s on 8 vCPUs (AMD EPYC).", "PBEsol relaxation of a bulk crystal, in our DFT code (8 atoms): 25 s on 16 vCPUs (Intel Xeon).", "PBEsol single point, in our DFT code, 2 runs (64 to 85 atoms): 955 to 1,043 s each on 16 vCPUs (Intel Xeon).", "RPBE relaxation of a bulk crystal, in our DFT code (1 atoms): 5 s on 8 vCPUs (AMD EPYC).", "RPBE relaxation of a bulk crystal, in our DFT code (8 atoms): 44 s on 16 vCPUs (Intel Xeon).", "RPBE single point, in our DFT code, in which at least one calculation stopped for want of memory: 1,256 s on 16 vCPUs (Intel Xeon).", "RPBE single point, in our DFT code (85 atoms): 21 s on one H100.", "RPBE single point, in our DFT code (64 atoms): 136 s on 16 vCPUs (AMD EPYC).", "PBEsol single point, in our DFT code (149 atoms): 415 s on 32 vCPUs (AMD EPYC).", "RPBE single point, in our DFT code (149 atoms): 680 s on 32 vCPUs (Intel Xeon).", "r²SCAN transmission in our DFT code (330 atoms): 176 s on one H100.", "PBEsol transmission in our DFT code (330 atoms): 151 s on one H100.", "LAK transmission in our DFT code (330 atoms): 257 s on one H100."]}